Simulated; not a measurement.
{"material": "amorphous SrTiO₃", "defect": "interstitial N", "method": "These results are calculated by density functional theory, in the hybrid HSE06 unless a key names another functional. The film is modelled by 6 periodic cells, with no surface, which were chosen from 8 for a low energy and a wide gap. First the learned potential PET-MAD-S 1.6 quenched them from the melt at about 60 K/ps, with springs to keep hot anions from pairing. r²SCAN then aged each by keeping whichever of over 100 local disturbances lowered it, and r²SCAN+rVV10 relaxed it to zero stress. Plain r²SCAN then relaxed its atoms once more. Each site is a random hollow of a cell. The film only relaxes about the defect, and isn't melted or annealed with it, so an impurity that was there during growth may be bonded otherwise. The search can move the defect by a bond or more, and to another place at each charge. Our plane-wave PAW DFT code relaxed each charge at fixed volume and spin, first in r²SCAN (500 eV) from distorted starts and from the neighbouring charges' structures, and then in HSE06 (450 eV) from the best of those, at Γ. Spin–orbit coupling and zero-point motion are left out. Charged cells have Kumagai and Oba's correction, and vertical levels that of Gake et al., both in our own code, with the film's dielectric constants from perturbation theory in r²SCAN, at Γ in one to three of its cells. A carrier that is trapped away from the defect gets a point charge of its own, even in a neutral cell. With a distant carrier the correction is rough, and can be off by more than the error stated below.", "known_error": "In our tests, mostly on vacancies, H and main-group guests in oxides and nitrides, a site's thermodynamic level in HSE06 moved by 0.05 eV in VASP at the same structures (root mean square), by 0.2 in a cell four times as large, and by 0.2 with 60% more starts, which moved a mean of six sites by 0.1. Most hardly moved, and a few by 1 eV or more. Those starts moved HSE06's vertical levels by 0.4 eV, and formation energies in both HSE06 and r²SCAN by 0.2, apart from two sites in Si₃N₄. Where we compared them, HSE06's gaps of such cells lay from about 1.5 eV under measured ones (SiO₂ and AlN) to about 1 over (Nb₂O₅), so whether a level near an edge is in a real film's gap isn't settled.", "check_against_measurements": "In HSE06, eleven vertical levels in amorphous oxides were 0.9 eV from measured absorption, photoemission and detrapping energies (root mean square), which misses our bar of 0.6, though an absorption also has the attraction that these leave out. The error in a change was 1.2 eV, against 2.1 for predicting none. HSE06's thermodynamic levels in two silicate glasses failed against redox potentials in melts: under 80% of pairs were in order, and changes were worse than predicting none. A melt compensates each charge and these cells don't, and the errors follow the defect's charge, by about 1 eV for each unit.", "definitions": "A level is the Fermi level at which two relaxed charges are equal in energy, whatever barrier lies between them. A vertical level keeps the atoms of its first charge, and has no attraction between electron and hole. Each method's edges are its own highest filled and lowest empty levels of the same cell with nothing added. They can be tail states, and they and the film's own traps can lie on the miscoordinated atoms that a fast quench leaves. U is the level at which a charge gains an electron less that at which it loses one. It is given only at sites where every carrier is on or beside the defect, so its mean needn't be the difference of the mean levels. A carrier counts as spread if under about half of it lies in a sphere of 15 atoms' volume. So small a cell can't hold a shallow, hydrogen-like state. A state with no unpaired electron is spin-restricted. Each method has its own state of each charge, which is the lowest that it found, except that one with a spread carrier has to be 0.7 eV lower to count, and one with a carrier trapped elsewhere 0.5 eV. Charges that weren't tried can be lower, as the film itself can trap further carriers. A bond is any contact within 0.45 Å of the covalent radii's sum that no third atom bridges at over 80°. But two cations, or two anions, that have two N or O neighbours in common count as bonded only if they share a filled orbital near the gap. Formation energies have the Fermi level at the method's own valence edge, and exchange atoms with N₂ molecules. They leave out what the glass itself gained, where undoing the defect shows a gain.", "charges_tried": ["+1", "0", "−1", "−2", "−3"], "sites": 6, "levels": [{"charges": "+1/0", "above_valence_edge_in_hse06_ev": {"mean": 2.42, "standard_deviation": 0.32, "sites": 6}, "below_conduction_edge_in_hse06_ev": {"mean": 2.38, "standard_deviation": 0.34, "sites": 6}, "above_valence_edge_by_site_in_hse06_ev": [2.98, 2.52, 2.28, 2.03, 2.33, 2.42], "above_valence_edge_in_r2scan_ev": {"mean": 1.61, "standard_deviation": 0.35, "sites": 6}}, {"charges": "0/−1", "above_valence_edge_in_hse06_ev": {"mean": 2.78, "standard_deviation": 0.29, "sites": 6}, "below_conduction_edge_in_hse06_ev": {"mean": 2.02, "standard_deviation": 0.22, "sites": 6}, "above_valence_edge_by_site_in_hse06_ev": [2.95, 2.81, 2.7, 2.79, 3.16, 2.28], "above_valence_edge_in_r2scan_ev": {"mean": 1.98, "standard_deviation": 0.31, "sites": 6}, "notes_on_hse06": ["At 1 of the 6 sites neither charge is the lowest anywhere in the gap."]}, {"charges": "−1/−2", "above_valence_edge_in_hse06_ev": {"mean": 3.75, "standard_deviation": 0.39, "sites": 6}, "below_conduction_edge_in_hse06_ev": {"mean": 1.05, "standard_deviation": 0.43, "sites": 6}, "above_valence_edge_by_site_in_hse06_ev": [3.42, 4.02, 4.13, 3.14, 3.83, 3.96], "above_valence_edge_in_r2scan_ev": {"mean": 2.81, "standard_deviation": 0.34, "sites": 6}, "notes_on_hse06": ["At 2 of the 6 sites neither charge is the lowest anywhere in the gap."]}, {"charges": "−2/−3", "above_valence_edge_in_hse06_ev": {"mean": 2.88, "standard_deviation": 0.77, "sites": 6}, "below_conduction_edge_in_hse06_ev": {"mean": 1.93, "standard_deviation": 0.88, "sites": 6}, "above_valence_edge_by_site_in_hse06_ev": [2.44, 2.41, 3.16, 2.31, 2.62, 4.31], "above_valence_edge_where_all_carriers_are_on_or_beside_the_defect_in_hse06_ev": {"mean": 2.59, "standard_deviation": 0.34, "sites": 5}, "above_valence_edge_in_r2scan_ev": {"mean": 2.17, "standard_deviation": 0.78, "sites": 6}, "notes_on_hse06": ["At 1 of the 6 sites a carrier lies mainly on the film's atoms beyond the defect's first neighbours at charge −3, in a trap that the film has anyway or that the defect made."]}, {"charges": "+1/−1", "above_valence_edge_in_hse06_ev": {"mean": 2.6, "standard_deviation": 0.23, "sites": 6}, "below_conduction_edge_in_hse06_ev": {"mean": 2.2, "standard_deviation": 0.2, "sites": 6}, "above_valence_edge_by_site_in_hse06_ev": [2.97, 2.66, 2.49, 2.41, 2.74, 2.35], "above_valence_edge_in_r2scan_ev": {"mean": 1.79, "standard_deviation": 0.21, "sites": 6}}, {"charges": "−1/−3", "above_valence_edge_in_hse06_ev": {"mean": 3.31, "standard_deviation": 0.51, "sites": 6}, "below_conduction_edge_in_hse06_ev": {"mean": 1.49, "standard_deviation": 0.61, "sites": 6}, "above_valence_edge_by_site_in_hse06_ev": [2.93, 3.22, 3.65, 2.73, 3.22, 4.14], "above_valence_edge_where_all_carriers_are_on_or_beside_the_defect_in_hse06_ev": {"mean": 3.15, "standard_deviation": 0.35, "sites": 5}, "above_valence_edge_in_r2scan_ev": {"mean": 2.49, "standard_deviation": 0.5, "sites": 6}, "notes_on_hse06": ["At 1 of the 6 sites a carrier lies mainly on the film's atoms beyond the defect's first neighbours at charge −3, in a trap that the film has anyway or that the defect made."]}, {"charges": "0/−3", "above_valence_edge_in_hse06_ev": {"mean": 3.14, "standard_deviation": 0.28, "sites": 6}, "below_conduction_edge_in_hse06_ev": {"mean": 1.67, "standard_deviation": 0.37, "sites": 6}, "above_valence_edge_by_site_in_hse06_ev": [2.94, 3.08, 3.33, 2.75, 3.2, 3.52], "above_valence_edge_where_all_carriers_are_on_or_beside_the_defect_in_hse06_ev": {"mean": 3.06, "standard_deviation": 0.23, "sites": 5}, "above_valence_edge_in_r2scan_ev": {"mean": 2.32, "standard_deviation": 0.26, "sites": 6}, "notes_on_hse06": ["At 1 of the 6 sites a carrier lies mainly on the film's atoms beyond the defect's first neighbours at charge −3, in a trap that the film has anyway or that the defect made."]}, {"charges": "+1/−3", "above_valence_edge_in_hse06_ev": {"mean": 2.96, "standard_deviation": 0.22, "sites": 6}, "below_conduction_edge_in_hse06_ev": {"mean": 1.85, "standard_deviation": 0.32, "sites": 6}, "above_valence_edge_by_site_in_hse06_ev": [2.95, 2.94, 3.07, 2.57, 2.98, 3.24], "above_valence_edge_where_all_carriers_are_on_or_beside_the_defect_in_hse06_ev": {"mean": 2.9, "standard_deviation": 0.19, "sites": 5}, "above_valence_edge_in_r2scan_ev": {"mean": 2.14, "standard_deviation": 0.22, "sites": 6}, "notes_on_hse06": ["At 1 of the 6 sites a carrier lies mainly on the film's atoms beyond the defect's first neighbours at charge −3, in a trap that the film has anyway or that the defect made."]}], "vertical_levels": [{"from_charge": "+1", "to_charge": "0", "above_valence_edge_in_hse06_ev": {"mean": 4.13, "standard_deviation": 0.47, "sites": 5}, "below_conduction_edge_in_hse06_ev": {"mean": 0.71, "standard_deviation": 0.54, "sites": 5}, "above_valence_edge_by_site_in_hse06_ev": [4.58, 4.12, null, 3.46, 3.94, 4.56], "notes_on_hse06": ["At 1 of the 6 sites there is no value, as a carrier lay away from the defect, the orbital nearest the gap wasn't the defect's, the changed state wasn't found on it, or a calculation failed. The mean leaves such sites out."]}, {"from_charge": "0", "to_charge": "+1", "above_valence_edge_in_hse06_ev": {"mean": 0.77, "standard_deviation": 0.39, "sites": 6}, "below_conduction_edge_in_hse06_ev": {"mean": 4.04, "standard_deviation": 0.33, "sites": 6}, "above_valence_edge_by_site_in_hse06_ev": [1.22, 0.96, 0.49, 1.05, 0.73, 0.15]}, {"from_charge": "0", "to_charge": "−1", "above_valence_edge_in_hse06_ev": {"mean": 4.53, "standard_deviation": 0.23, "sites": 5}, "below_conduction_edge_in_hse06_ev": {"mean": 0.31, "standard_deviation": 0.12, "sites": 5}, "above_valence_edge_by_site_in_hse06_ev": [4.35, 4.87, null, 4.4, 4.67, 4.36], "notes_on_hse06": ["At 1 of the 6 sites there is no value, as a carrier lay away from the defect, the orbital nearest the gap wasn't the defect's, the changed state wasn't found on it, or a calculation failed. The mean leaves such sites out."]}, {"from_charge": "−1", "to_charge": "0", "above_valence_edge_in_hse06_ev": {"mean": 1.11, "standard_deviation": 0.34, "sites": 6}, "below_conduction_edge_in_hse06_ev": {"mean": 3.69, "standard_deviation": 0.24, "sites": 6}, "above_valence_edge_by_site_in_hse06_ev": [1.31, 1.09, 0.74, 1.23, 1.59, 0.72]}, {"from_charge": "−2", "to_charge": "−1", "above_valence_edge_in_hse06_ev": {"mean": 0.79, "standard_deviation": 0.28, "sites": 6}, "below_conduction_edge_in_hse06_ev": {"mean": 4.02, "standard_deviation": 0.36, "sites": 6}, "above_valence_edge_by_site_in_hse06_ev": [0.58, 0.7, 1.16, 0.41, 0.99, 0.89]}, {"from_charge": "−2", "to_charge": "−3", "above_valence_edge_in_hse06_ev": {"mean": 4.12, "standard_deviation": 0.53, "sites": 6}, "below_conduction_edge_in_hse06_ev": {"mean": 0.68, "standard_deviation": 0.65, "sites": 6}, "above_valence_edge_by_site_in_hse06_ev": [3.93, 3.83, 4.95, 3.5, 3.96, 4.57], "notes_on_hse06": ["At 1 of the 6 sites it lies within the conduction band."]}, {"from_charge": "−3", "to_charge": "−2", "above_valence_edge_in_hse06_ev": {"mean": 1.28, "standard_deviation": 0.21, "sites": 5}, "below_conduction_edge_in_hse06_ev": {"mean": 3.56, "standard_deviation": 0.32, "sites": 5}, "above_valence_edge_by_site_in_hse06_ev": [1.11, 1.11, 1.61, 1.19, 1.37, null], "notes_on_hse06": ["At 1 of the 6 sites there is no value, as a carrier lay away from the defect, the orbital nearest the gap wasn't the defect's, the changed state wasn't found on it, or a calculation failed. The mean leaves such sites out."]}], "u_by_charge_in_hse06_ev": {"0": {"mean": 0.36, "standard_deviation": 0.4, "sites": 6}, "−1": {"mean": 0.97, "standard_deviation": 0.55, "sites": 6}, "−2": {"mean": -1.12, "standard_deviation": 0.31, "sites": 5}}, "states_in_hse06": [{"charge": "+1", "sites_by_where_its_carriers_lie": {"on or beside the defect": 6}, "sites_where_it_is_the_lowest_of_the_charges_tried_somewhere_in_the_gap": 6, "sites_by_unpaired_electrons": {"2": 4, "0": 2}, "sites_by_element_with_most_spin": {"N": 4}, "sites_with_a_new_bond_between_anions": {"N–O": 6}, "spin_on_the_added_N_where_the_state_has_unpaired_electrons": {"mean": 1.24, "standard_deviation": 0.04, "sites": 4}, "bonds_of_the_added_N": {"O": {"mean_number": 1.2, "mean_length_angstrom": 1.29}, "Ti": {"mean_number": 1.0, "mean_length_angstrom": 2.25}, "Sr": {"mean_number": 0.8, "mean_length_angstrom": 2.73}}, "formation_energy_in_hse06_ev": {"mean": 0.76, "standard_deviation": 0.44, "sites": 6}, "formation_energy_in_r2scan_ev": {"mean": 1.39, "standard_deviation": 0.44, "sites": 6}}, {"charge": "0", "sites_by_where_its_carriers_lie": {"on or beside the defect": 6}, "sites_where_it_is_the_lowest_of_the_charges_tried_somewhere_in_the_gap": 4, "sites_by_unpaired_electrons": {"1": 6}, "sites_by_element_with_most_spin": {"N": 6}, "sites_with_a_new_bond_between_anions": {"N–O": 6}, "spin_on_the_added_N_where_the_state_has_unpaired_electrons": {"mean": 0.65, "standard_deviation": 0.07, "sites": 6}, "bonds_of_the_added_N": {"Sr": {"mean_number": 1.5, "mean_length_angstrom": 2.64}, "Ti": {"mean_number": 1.2, "mean_length_angstrom": 2.06}, "O": {"mean_number": 1.0, "mean_length_angstrom": 1.33}}, "formation_energy_in_hse06_ev": {"mean": 3.19, "standard_deviation": 0.21, "sites": 6}, "formation_energy_in_r2scan_ev": {"mean": 3.0, "standard_deviation": 0.22, "sites": 6}}, {"charge": "−1", "sites_by_where_its_carriers_lie": {"on or beside the defect": 6}, "sites_where_it_is_the_lowest_of_the_charges_tried_somewhere_in_the_gap": 4, "sites_by_unpaired_electrons": {"0": 6}, "sites_with_a_new_bond_between_anions": {"N–O": 6}, "bonds_of_the_added_N": {"Ti": {"mean_number": 1.8, "mean_length_angstrom": 2.0}, "Sr": {"mean_number": 1.7, "mean_length_angstrom": 2.75}, "O": {"mean_number": 1.0, "mean_length_angstrom": 1.45}}, "formation_energy_in_hse06_ev": {"mean": 5.97, "standard_deviation": 0.14, "sites": 6}, "formation_energy_in_r2scan_ev": {"mean": 4.98, "standard_deviation": 0.14, "sites": 6}}, {"charge": "−2", "sites_by_where_its_carriers_lie": {"on or beside the defect": 6}, "sites_where_it_is_the_lowest_of_the_charges_tried_somewhere_in_the_gap": 1, "sites_by_unpaired_electrons": {"1": 6}, "sites_by_element_with_most_spin": {"N": 6}, "spin_on_the_added_N_where_the_state_has_unpaired_electrons": {"mean": 0.77, "standard_deviation": 0.09, "sites": 6}, "bonds_of_the_added_N": {"Sr": {"mean_number": 2.2, "mean_length_angstrom": 2.67}, "Ti": {"mean_number": 2.0, "mean_length_angstrom": 2.01}}, "formation_energy_in_hse06_ev": {"mean": 9.72, "standard_deviation": 0.31, "sites": 6}, "formation_energy_in_r2scan_ev": {"mean": 7.79, "standard_deviation": 0.26, "sites": 6}}, {"charge": "−3", "sites_by_where_its_carriers_lie": {"on or beside the defect": 5, "some trapped elsewhere in the film": 1}, "sites_where_it_is_the_lowest_of_the_charges_tried_somewhere_in_the_gap": 6, "sites_by_unpaired_electrons": {"0": 5, "2": 1}, "sites_by_element_with_most_spin": {"Ti": 1}, "the_guests_spin_and_bonds_are_of": "the 5 of these sites with no carrier elsewhere", "bonds_of_the_added_N": {"Sr": {"mean_number": 2.4, "mean_length_angstrom": 2.6}, "Ti": {"mean_number": 1.8, "mean_length_angstrom": 1.88}}, "formation_energy_in_hse06_ev": {"mean": 12.6, "standard_deviation": 0.9, "sites": 6}, "formation_energy_in_r2scan_ev": {"mean": 9.96, "standard_deviation": 0.87, "sites": 6}}], "film": {"cells": 6, "atoms_in_a_cell": {"O": 63, "Sr": 21, "Ti": 21}, "atoms_of_all_its_cells_by_number_of_bonds_in_r2scan": {"O": {"2": 2, "3": 56, "4": 251, "5": 65, "6": 4}, "Sr": {"4": 1, "5": 1, "6": 40, "7": 49, "8": 28, "9": 6, "11": 1}, "Ti": {"4": 16, "5": 76, "6": 34}}, "density_in_r2scan_rvv10_g_per_cm3": 4.22, "static_dielectric_constant_in_r2scan": 15.33, "electronic_dielectric_constant_in_r2scan": 3.77, "gap_in_hse06_ev": 4.81, "gap_in_r2scan_ev": 3.46, "cells_found_to_trap_one_hole_stably_with_nothing_added_in_hse06": "6 of 6", "level_of_that_hole_above_valence_edge_in_hse06_ev": {"mean": 0.97, "standard_deviation": 0.1, "sites": 6}, "cells_found_to_trap_one_electron_stably_with_nothing_added_in_hse06": "6 of 6", "level_of_that_electron_above_valence_edge_in_hse06_ev": {"mean": 4.03, "standard_deviation": 0.15, "sites": 6}}, "run_times": ["a batch of r²SCAN relaxations in our DFT code, 225 runs (105 to 106 atoms): 13 to 933 s each on 16 vCPUs (AMD EPYC, Intel Xeon).", "a batch of HSE06 relaxations in our DFT code, 54 runs (2 to 106 atoms): 13 to 774 s each on 16 vCPUs (AMD EPYC).", "a batch of HSE06 single points in our DFT code, 6 runs (106 atoms): 405 to 687 s each on 16 vCPUs (AMD EPYC)."]}